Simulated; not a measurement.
{"material": "amorphous B₄₇N₄₆C₇ at 3.114 g/cm³", "nominal_atomic_percent": {"B": 47.0, "C": 7.0, "N": 46.0}, "how_its_cells_were_made": "Learned potentials (NEPs) cooled 6 melts of about 100 atoms (starting temperature 5300 to 6400 K) at 52 to 740 K/ps, at the stated density. Of several coolings of each, the amorphous one of lowest energy was annealed by the learned potential PET-MAD. The amorphous ones were 6 from NEP89. VASP, in r²SCAN+rVV10 without spin, then relaxed each glass's atoms at 0 K. Springs hindered gas molecules from forming while it was hot. The density is an input. So fast a quench leaves far more dangling bonds than a real film has, and the composition may really crystallise or unmix.", "cells": 6, "density": {"method": "It's an input.", "g_per_cm3": 3.11}, "pressure": {"method": "The static pressure at that density, in r²SCAN+rVV10 by our DFT code.", "known_error": "It was within 1.5 GPa of VASP's in 19 films. It depends on the quench, and isn't a prediction of a deposited film's stress.", "caution": "Some of these results are doubtful; see the notes after them.", "gpa": 11.8, "notes_on_the_results": {"caution": ["At this density the quenched network is strongly compressed, so the values below aren't those of a film that is free of stress."]}}, "thermal_conductivity": {"method": "Calculated by the harmonic theory of Allen and Feldman, in r²SCAN+rVV10 without spin, by our plane-wave PAW DFT code. That relaxed each cell's atoms again at its volume, to 0.003 eV/Å, and found its force constants by perturbation theory, at 500 eV and the k-point (¼, ¼, ¼). They were interpolated to 4×4×4 wavevectors, with the long-ranged forces of the Born charges. Those forces are left out in cell 1, where the filled and empty levels at that k-point, which may be a defect's, lie within 0.5 eV, and the levels there are smeared by 0.05 eV. A mode's diffusivity sums its couplings to the others by the heat flux, and we gave that sum's delta function a Gaussian's standard deviation of 2.6 to 2.7 meV, which is four spacings of the lower half of the modes. The modes have Bose–Einstein statistics, and the structure is frozen at every temperature. Anharmonicity, the long free paths of sound waves, any electrons' heat and a film's interfaces are left out.", "known_error": "It failed its check, and can read far too low. For 17 films of silicon nitride, silicon and carbon at room temperature, it gave a median 0.7 of the measured value, and 0.4 to 1.0 for eight in ten. It told them apart no better than one constant does. Hydrogenated silicon came out at a third of the measured value, and a bulk diamond-like carbon at under a tenth. Three carbon films read 0.8 to 1.5 at room temperature, and 0.4 to 0.9 at 100 K.", "numerical_tests": "In tests on ten networks' cells, more k-points moved the value at 300 K by 1% or less, and the Born charges' forces by up to 3%. Twice the atoms raised silicon's by 11%. VASP's force constants, with our own sum, agreed within about 1% in one cell.", "cautions": ["Some of these results are doubtful; see the notes after them."], "at_300_k_w_per_m_k": 2.26, "its_standard_error_over_the_cells": 0.03, "by_cell_at_300_k_w_per_m_k": {"1": 2.33, "2": 2.3, "3": 2.24, "4": 2.28, "5": 2.3, "6": 2.12}, "thermal_diffusivity_at_300_k_mm2_per_s": 0.945, "by_temperature_w_per_m_k": {"100 K": 0.486, "150 K": 0.942, "200 K": 1.43, "250 K": 1.87, "300 K": 2.26, "400 K": 2.84, "500 K": 3.23, "600 K": 3.49}, "notes_on_the_results": {"cautions": ["In cells 1, 4 and 6, the Bragg reflections are near or over our limit for a glass, so there may be some crystalline order.", "In cell 6, some interpolated modes away from Γ are imaginary, and are left out.", "In every cell, halving or doubling the Gaussian changes the value at 300 K by 10 to 14%.", "In every cell, halving or doubling the Gaussian changes the value at 100 K by 35 to 43%."]}}, "minimum_thermal_conductivity": {"method": "Cahill and Pohl's formula, for comparison, with the speeds of sound from Voigt's averages of VASP's r²SCAN+rVV10 elastic constants. For those a learned potential proposed how the ions follow a strain.", "known_error": "For 17 films, the value at 300 K was a median 0.75 of the measured one, and 0.55 to 1.5 for eight in ten. It told them apart no better than one constant does.", "longitudinal_and_transverse_speeds_km_per_s": [13.8, 8.38], "at_300_k_w_per_m_k": 1.9, "at_high_temperature_w_per_m_k": 4.8}, "thermodynamics": {"method": "Our harmonic sums over the same r²SCAN+rVV10 modes of our DFT code, at constant volume.", "known_error": "They weren't checked against measurements. They leave out anharmonicity, expansion, the glass transition and the configurational entropy.", "heat_capacity_j_per_g_k": {"100 K": 0.0884, "150 K": 0.229, "200 K": 0.406, "250 K": 0.591, "300 K": 0.768, "400 K": 1.07, "500 K": 1.3, "600 K": 1.46}, "vibrational_entropy_at_300_k_j_per_k_and_mole_of_atoms": 5.14, "zero_point_energy_mev_per_atom": 152.0}, "vibrations": {"method": "Our sums over the same harmonic r²SCAN+rVV10 modes and Allen–Feldman diffusivities of our DFT code, with the cells pooled. A participation ratio is 1 where all atoms share a mode's energy equally.", "known_error": "They weren't checked against measurements. In four cells of various glasses, VASP's wavenumbers agreed within about 5 cm⁻¹ (root mean square). So small a cell describes the lowest band poorly, and overstates a localised mode's participation ratio.", "columns": ["per cent of the modes", "their mean diffusivity in mm²/s", "per cent of the conductivity at 300 K", "their mean participation ratio at Γ", "per cent of the infrared intensity at Γ, by the Born charges of cells 2, 3, 4, 5 and 6"], "by_wavenumber_per_cm": {"0 to 100": [0.2, 4.836, 2.5, 0.07, 0.3], "100 to 200": [1.2, 3.457, 11.3, 0.29, 0.2], "200 to 300": [4.1, 1.35, 13.6, 0.35, 0.9], "300 to 400": [6.1, 1.031, 13.9, 0.43, 1.3], "400 to 500": [8.1, 0.932, 14.4, 0.5, 1.9], "500 to 600": [10.1, 0.864, 14.0, 0.51, 3.6], "600 to 700": [10.9, 0.845, 12.1, 0.53, 4.6], "700 to 800": [9.8, 0.792, 8.2, 0.5, 5.8], "800 to 900": [8.9, 0.609, 4.4, 0.43, 8.1], "900 to 1000": [8.7, 0.46, 2.5, 0.39, 11.0], "1000 to 1100": [8.8, 0.376, 1.6, 0.38, 15.1], "1100 to 1200": [7.9, 0.309, 0.8, 0.34, 15.1], "1200 to 1300": [6.0, 0.244, 0.4, 0.26, 10.4], "1300 to 1400": [4.5, 0.18, 0.1, 0.19, 9.2], "1400 to 1500": [2.8, 0.155, 0.1, 0.12, 7.4], "1500 to 1600": [1.5, 0.102, 0.0, 0.06, 3.8], "1600 to 1700": [0.2, 0.023, 0.0, 0.03, 0.6], "1700 to 1800": [0.1, 0.004, 0.0, 0.02, 0.1], "2300 to 2400": [0.1, 0.009, 0.0, 0.02, 0.4]}}, "dielectric_response": {"method": "Perturbation theory in r²SCAN+rVV10 by our DFT code, on a shifted 2×2×2 mesh, with the ions' part from the harmonic modes at Γ. One soft mode can dominate that part in a cell, so these are medians over cells 2, 3, 4, 5 and 6.", "known_error": "These weren't checked against measurements, and defect levels in a quenched cell's gap can inflate them. In 16 cells the electronic constant was a median 7% above that of a method in VASP, and the static one 11%.", "electronic_dielectric_constant": 5.41, "static_dielectric_constant": 9.97, "mean_born_charges_e": {"B": 2.06, "C": 0.06, "N": -2.11}}, "run_times": ["r²SCAN+rVV10 relaxation, perturbation theory and Allen–Feldman sums in our DFT code (99 atoms): 301 s on 16 vCPUs (AMD EPYC).", "r²SCAN+rVV10 relaxation, perturbation theory with a field and Allen–Feldman sums in our DFT code, 5 runs (99 to 101 atoms): 316 to 376 s each on 16 vCPUs (AMD EPYC)."]}